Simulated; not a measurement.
{"material": "amorphous SiO₂/largely crystalline HfO₂ with an oxide layer of 75% Dy and 25% Y", "family": "dipole layers between amorphous silica and largely crystalline hafnia", "design": {"dopant": "Y", "codopant": "Dy", "share": 75}, "added_cations_1e14_per_cm2": {"Dy": 5.44, "Y": 1.81}, "method": "Learned potentials made this structure. NEP89 quenched the two films, and PET-MAD relaxed them, and then, with every mass set to 25 u, melted the middle of the stack at 5000 K, held it at 3200 K for 4.5 ps, cooled it to 1400 K in 9 ps and then to 100 K, and relaxed it. r²SCAN in our DFT code at 500 eV (PAW, Γ point, dipole correction) then relaxed it for up to 12 steps, towards 0.12 eV/Å. Atoms tagged 0 stayed where the potentials put them, and those tagged 2 moved as one body. The undoped stacks' and crystalline oxides' values were calculated beforehand in our DFT code, with the same PAW files. A threshold shift is the vacuum step of a blank, which is the same stack with a layer of HfO₂, less this stack's. The learned potential is poor for open 4f shells, so it melted Y in place of Dy, and only the DFT relaxation tells the two apart. There Dy is trivalent, with its 4f electrons held in the core, so their levels are left out of the gap.", "check_against_measurements": "This method missed its check: for six elements, differences between mean shifts were 0.32 V off, where 0.25 was allowed and predicting no change gives 0.44. That supports a large change's direction, and not its size. The other quantities are unchecked. Measured with Dy alone, in other stacks: about −0.25 V from a 1 nm cap, of which an unknown share reached the interface (Van Elshocht et al., Journal of Vacuum Science and Technology B 27, 209, 2009). Measured with Y alone, in other stacks: −0.14 V for 0.1 nm of its oxide, and −0.22 V for 0.7 nm (Zheng et al., IEEE Transactions on Electron Devices, 2022).", "limits": "There is no silicon channel, gate metal or fixed charge, and the layer was put at the interface by hand. The potentials have no explicit long-range electrostatics. PET-MAD's energies favour large dipoles more than r²SCAN's do, so it probably exaggerates differences between layers. The slab's free faces can set its gap. The melt's height is fixed by an assumed volume for each oxide, which the added thickness mostly repeats.", "note": "This is one small glass. Its step scatters from glass to glass by 0.6 to 1.2 V, depending on the layer, so only the mean of many is a prediction. A state's shares are as our DFT code divides it among the atoms, and another division would give other shares.", "caution": "Some of these results are doubtful; see the notes after them.", "zero_of_the_shifts": "The blank only adds HfO₂ to HfO₂, which should shift nothing, yet its vacuum step lies 0.26 ± 0.05 V from that of the stack with no layer, for an unknown cause. So the zero of these shifts is unsure by about that much, and those from the blank were mostly more negative than the measured ones.", "threshold_shift_of_all_cells_V": {"mean": -0.321, "standard_error": 0.068, "cells": 128, "mean_from_the_stack_with_no_layer": -0.056}, "r2SCAN": {"vacuum_step_hafnia_less_silica_eV": -0.949, "slab_gap_eV": 4.27, "highest_filled_state_shares": {"Si": 0.03, "O": 0.95, "Hf": 0.0, "Dy": 0.02, "Y": 0.0}, "lowest_empty_state_shares": {"Si": 0.0, "O": 0.39, "Hf": 0.61, "Dy": 0.0, "Y": 0.0}, "threshold_shift_V": -0.834, "largest_force_left_eV_per_angstrom": 0.054, "dopants": {"Dy": {"effective_coordination_number": 5.32, "oxygen_bond_angstrom": 2.251, "share_of_its_oxygens_on_Si": 0.46, "share_of_its_oxygens_on_Hf": 0.5}, "Y": {"effective_coordination_number": 5.05, "oxygen_bond_angstrom": 2.267, "share_of_its_oxygens_on_Si": 0.56, "share_of_its_oxygens_on_Hf": 0.22}}, "Si_O_Si_bridges": 42, "oxygens_on_one_Si": 12, "O_O_bonds": 0}, "structure_from_the_learned_potentials": {"cell_angstrom": [10.5, 10.5, 29.0], "elements": "Si Si Si O O Si O Si O O O O O Si O Si O Si O O O Si O O Si O O O O O Si Si Si O Si Si O Si O O O O Si O Si O O O O O Si Si O O O Si Si O O O Si O O Si O O O O O O O O O O Hf O Hf Hf Hf O O Hf O O O O O O Hf Hf O Hf Hf O O Hf Hf O O Hf Hf Hf O O O Hf O Hf O Hf Hf O O O O O Hf O O Hf O O O O O O O O O O Hf O O O O O Hf O O Hf O O O Hf Dy Dy Y O Y O O O Dy O O O O Dy Dy O O Dy O O", "tags": "01111111100001010101110111110010001100111110011111000000000100001001011121112222112112211221212212122121211122121112112211112121121122212122222111111111111111111111", "positions_angstrom": [[6.223, 4.49, 6.459], [6.002, 4.513, 9.516], [8.195, 2.592, 10.518], [0.793, 4.461, 12.833], [0.022, 6.54, 11.543], [0.983, 5.235, 11.386], [0.709, 4.696, 9.83], [9.696, 9.62, 12.704], [2.285, 8.641, 13.431], [4.187, 0.811, 5.809], [7.568, 8.087, 5.91], [6.368, 3.982, 7.987], [7.666, 4.291, 5.711], [4.514, 6.702, 15.604], [9.73, 7.758, 7.392], [3.723, 4.326, 11.376], [4.166, 2.169, 8.003], [8.31, 1.795, 13.337], [9.373, 4.705, 7.646], [8.715, 2.701, 12.051], [3.045, 0.585, 12.528], [2.939, 1.381, 11.098], [4.89, 8.663, 6.264], [0.065, 9.622, 11.316], [8.949, 6.762, 11.923], [6.014, 6.091, 9.954], [6.985, 3.657, 10.455], [6.617, 9.077, 10.397], [3.679, 10.112, 8.102], [10.27, 10.38, 7.119], [7.236, 10.26, 9.402], [9.988, 9.17, 8.133], [6.169, 7.696, 6.719], [6.127, 0.39, 8.284], [6.823, 7.509, 9.854], [3.258, 9.344, 12.437], [9.416, 6.224, 5.362], [9.2, 7.764, 5.857], [9.368, 2.989, 9.532], [2.595, 5.515, 11.361], [3.091, 6.476, 14.802], [8.798, 8.224, 12.713], [1.351, 9.684, 10.267], [8.571, 9.499, 8.81], [10.389, 3.931, 8.658], [8.243, 7.02, 10.479], [7.684, 1.069, 10.243], [4.493, 4.152, 9.978], [2.695, 9.018, 10.904], [8.523, 0.248, 12.842], [9.216, 4.729, 6.016], [3.746, 9.859, 6.482], [6.428, 7.874, 8.343], [5.076, 3.48, 5.854], [2.205, 9.547, 5.942], [0.645, 10.102, 5.786], [0.906, 2.618, 6.116], [0.977, 9.071, 8.753], [0.717, 1.18, 5.314], [2.817, 2.937, 11.466], [3.995, 2.358, 6.383], [5.842, 6.102, 6.421], [2.51, 2.918, 5.991], [4.596, 0.791, 8.765], [4.356, 1.036, 10.338], [0.59, 2.769, 7.736], [10.373, 3.712, 5.44], [1.709, 0.797, 10.213], [10.183, 8.895, 5.091], [8.347, 5.732, 13.004], [7.832, 4.49, 15.844], [4.807, 9.358, 12.848], [9.763, 4.578, 22.087], [5.995, 0.622, 18.132], [7.947, 4.296, 17.898], [4.621, 5.14, 16.246], [1.014, 0.443, 22.38], [6.263, 8.352, 23.477], [2.759, 3.105, 23.479], [6.263, 9.826, 22.088], [6.095, 3.297, 17.916], [9.732, 1.966, 19.6], [6.262, 1.853, 21.894], [9.913, 0.41, 18.221], [5.916, 8.621, 18.702], [4.511, 1.809, 23.852], [1.012, 1.814, 23.852], [4.482, 0.782, 20.296], [6.179, 1.962, 19.658], [9.762, 3.107, 23.479], [2.764, 9.828, 22.094], [9.742, 6.782, 19.788], [6.259, 3.104, 23.479], [1.064, 9.404, 16.697], [1.013, 7.062, 23.853], [9.766, 8.356, 23.481], [4.585, 4.694, 18.332], [2.763, 1.856, 21.894], [4.358, 8.0, 16.539], [4.512, 0.442, 22.379], [4.51, 5.69, 22.372], [4.508, 9.655, 17.741], [6.266, 7.102, 21.89], [4.515, 6.153, 20.057], [8.008, 1.809, 23.85], [1.258, 9.853, 18.616], [2.608, 5.739, 18.216], [2.875, 2.052, 19.782], [8.013, 7.059, 23.846], [1.012, 5.695, 22.376], [6.5, 7.071, 19.76], [1.008, 4.256, 23.906], [1.105, 0.648, 20.238], [2.893, 0.673, 18.16], [4.498, 3.331, 19.908], [4.511, 4.25, 23.9], [0.936, 4.372, 17.893], [1.032, 3.089, 19.542], [9.768, 1.858, 21.896], [2.763, 8.354, 23.479], [9.762, 5.614, 18.13], [8.005, 3.104, 19.603], [9.93, 6.759, 15.096], [7.976, 0.679, 20.175], [8.011, 4.251, 23.902], [8.031, 5.764, 20.318], [9.765, 9.828, 22.092], [8.304, 8.127, 19.454], [3.09, 8.778, 18.937], [6.262, 4.576, 22.087], [2.58, 7.011, 19.749], [2.999, 3.254, 17.821], [4.514, 7.057, 23.846], [2.761, 7.105, 21.892], [9.773, 7.108, 21.893], [5.94, 6.675, 14.781], [8.011, 5.69, 22.375], [8.231, 9.443, 16.149], [2.759, 4.578, 22.091], [8.012, 0.44, 22.379], [4.515, 9.499, 23.904], [8.011, 9.5, 23.905], [1.015, 9.504, 23.909], [3.156, 1.814, 16.389], [10.106, 0.503, 15.857], [6.001, 4.271, 14.582], [8.023, 7.685, 14.887], [6.439, 5.785, 18.24], [9.709, 4.592, 14.582], [6.749, 2.074, 13.754], [1.084, 4.466, 15.875], [9.716, 3.082, 17.725], [7.814, 9.86, 18.294], [4.329, 0.2, 15.911], [1.011, 5.782, 20.301], [4.116, 2.758, 14.842], [4.519, 4.469, 12.774], [4.993, 0.728, 13.919], [2.608, 4.416, 14.265], [1.447, 1.646, 15.66], [0.722, 8.16, 19.48], [1.293, 7.937, 15.116], [10.439, 9.622, 14.122], [9.281, 2.2, 14.548]]}, "structure_after_r2SCAN": {"cell_angstrom": [10.5, 10.5, 29.0], "elements": "Si Si Si O O Si O Si O O O O O Si O Si O Si O O O Si O O Si O O O O O Si Si Si O Si Si O Si O O O O Si O Si O O O O O Si Si O O O Si Si O O O Si O O Si O O O O O O O O O O Hf O Hf Hf Hf O O Hf O O O O O O Hf Hf O Hf Hf O O Hf Hf O O Hf Hf Hf O O O Hf O Hf O Hf Hf O O O O O Hf O O Hf O O O O O O O O O O Hf O O O O O Hf O O Hf O O O Hf Dy Dy Y O Y O O O Dy O O O O Dy Dy O O Dy O O", "tags": "01111111100001010101110111110010001100111110011111000000000100001001011121112222112112211221212212122121211122121112112211112121121122212122222111111111111111111111", "positions_angstrom": [[6.223, 4.49, 6.459], [6.012, 4.488, 9.521], [8.205, 2.571, 10.518], [0.81, 4.221, 12.661], [0.075, 6.398, 11.468], [1.06, 5.108, 11.315], [0.825, 4.659, 9.738], [9.675, 9.337, 12.562], [2.331, 8.288, 13.203], [4.187, 0.811, 5.809], [7.568, 8.087, 5.91], [6.368, 3.982, 7.987], [7.666, 4.291, 5.711], [4.438, 6.213, 15.344], [9.73, 7.758, 7.392], [3.787, 4.163, 11.365], [4.166, 2.169, 8.003], [8.332, 1.499, 13.217], [9.373, 4.705, 7.646], [8.732, 2.568, 12.056], [3.18, 0.272, 12.501], [3.002, 1.209, 11.175], [4.89, 8.663, 6.264], [0.073, 9.402, 11.212], [8.972, 6.55, 11.739], [5.969, 6.07, 9.955], [7.024, 3.664, 10.46], [6.676, 9.026, 10.4], [3.679, 10.112, 8.102], [10.27, 10.38, 7.119], [7.233, 10.238, 9.396], [9.988, 9.17, 8.133], [6.169, 7.696, 6.719], [6.127, 0.39, 8.284], [6.836, 7.461, 9.83], [3.332, 9.018, 12.271], [9.416, 6.224, 5.362], [9.2, 7.764, 5.857], [9.397, 3.02, 9.578], [2.672, 5.357, 11.347], [3.015, 6.033, 14.545], [8.744, 7.974, 12.556], [1.386, 9.578, 10.249], [8.571, 9.499, 8.81], [10.389, 3.931, 8.658], [8.292, 6.885, 10.293], [7.675, 1.069, 10.21], [4.521, 4.028, 9.95], [2.753, 8.853, 10.732], [8.538, -0.007, 12.653], [9.216, 4.729, 6.016], [3.746, 9.859, 6.482], [6.428, 7.874, 8.343], [5.076, 3.48, 5.854], [2.205, 9.547, 5.942], [0.645, 10.102, 5.786], [0.906, 2.618, 6.116], [0.977, 9.071, 8.753], [0.717, 1.18, 5.314], [2.895, 2.762, 11.587], [3.995, 2.358, 6.383], [5.842, 6.102, 6.421], [2.51, 2.918, 5.991], [4.596, 0.791, 8.765], [4.397, 0.975, 10.344], [0.59, 2.769, 7.736], [10.373, 3.712, 5.44], [1.736, 0.69, 10.312], [10.183, 8.895, 5.091], [8.35, 5.474, 12.746], [7.856, 4.094, 15.6], [4.885, 8.942, 12.62], [9.736, 3.898, 21.689], [6.022, 0.07, 17.749], [7.943, 3.753, 17.626], [4.478, 4.611, 15.926], [0.987, -0.237, 21.982], [6.236, 7.672, 23.079], [2.732, 2.425, 23.081], [6.236, 9.145, 21.69], [6.089, 2.742, 17.545], [9.702, 1.34, 19.263], [6.235, 1.173, 21.496], [9.877, -0.2, 17.909], [5.879, 8.095, 18.474], [4.484, 1.128, 23.454], [0.986, 1.133, 23.454], [4.458, 0.098, 19.868], [6.169, 1.357, 19.285], [9.736, 2.427, 23.081], [2.737, 9.148, 21.695], [9.713, 6.161, 19.407], [6.233, 2.424, 23.081], [1.058, 8.914, 16.381], [0.986, 6.381, 23.455], [9.739, 7.676, 23.083], [4.552, 4.096, 17.994], [2.736, 1.176, 21.496], [4.311, 7.46, 16.34], [4.485, -0.238, 21.981], [4.483, 5.01, 21.974], [4.479, 9.131, 17.514], [6.239, 6.422, 21.492], [4.488, 5.506, 19.686], [7.982, 1.129, 23.452], [1.23, 9.228, 18.299], [2.595, 5.151, 17.852], [2.853, 1.435, 19.42], [7.987, 6.379, 23.448], [0.985, 5.015, 21.978], [6.466, 6.465, 19.377], [0.982, 3.576, 23.508], [1.068, 0.012, 19.884], [2.825, 0.089, 17.814], [4.484, 2.69, 19.552], [4.484, 3.57, 23.502], [0.922, 3.781, 17.62], [1.019, 2.445, 19.225], [9.742, 1.178, 21.497], [2.736, 7.674, 23.081], [9.746, 5.014, 17.761], [7.97, 2.47, 19.277], [9.898, 6.334, 14.854], [7.95, 0.035, 19.812], [7.984, 3.571, 23.503], [7.998, 5.096, 19.887], [9.738, 9.148, 21.694], [8.276, 7.46, 18.99], [3.047, 8.198, 18.665], [6.235, 3.895, 21.689], [2.55, 6.398, 19.376], [2.963, 2.662, 17.49], [4.487, 6.377, 23.448], [2.734, 6.425, 21.494], [9.746, 6.427, 21.495], [5.884, 6.179, 14.581], [7.984, 5.01, 21.976], [8.161, 8.987, 15.78], [2.732, 3.898, 21.692], [7.985, -0.24, 21.981], [4.488, 8.818, 23.506], [7.984, 8.82, 23.507], [0.988, 8.824, 23.511], [3.128, 1.223, 16.054], [10.097, 0.088, 15.638], [5.984, 3.788, 14.445], [7.946, 7.158, 14.648], [6.372, 5.23, 17.841], [9.702, 4.203, 14.309], [6.773, 1.737, 13.601], [1.034, 3.955, 15.617], [9.694, 2.473, 17.428], [7.794, 9.263, 17.934], [4.33, -0.37, 15.646], [0.982, 5.113, 19.885], [4.158, 2.226, 14.608], [4.624, 4.252, 12.72], [5.163, 0.245, 13.772], [2.621, 3.918, 14.121], [1.448, 1.157, 15.269], [0.695, 7.506, 19.098], [1.254, 7.494, 14.799], [10.476, 9.267, 13.925], [9.292, 1.826, 14.444]]}, "notes_on_the_results": {"known_limit": "Where our DFT code holds a lanthanide's 4f shell in the core, it uses pslibrary's PAW files with an added f projector. That projector was set by agreement with VASP, so a repeat in VASP isn't wholly independent. "}, "run_times": ["melt and quench of 2 cells with the learned potential PET-MAD, 64 runs (164 atoms): 2,912 to 4,964 s each on 4 vCPUs (AMD EPYC, Intel Xeon).", "r²SCAN relaxation in our DFT code, 128 runs (164 atoms): 131 to 1,145 s each on 16 vCPUs (AMD EPYC, Intel Xeon).", "HSE06 single point in our DFT code, 4 runs (164 atoms): 548 to 1,209 s each on 16 vCPUs (AMD EPYC, Intel Xeon)."]}